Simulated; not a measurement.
{"what": "Modifying a surface, as before an etch: added O, on bare GaAs(110)", "coverage": "12 O atoms in the cell, which is 8.9 per nm², or 2 for each (1×1) cell of the unreconstructed face", "series": "The coverage changes, through 1, 3, 6, 12, 18, 24 and 36 in the cell.", "method": "Plane-wave PAW DFT in our DFT code, with a smooth cutoff centred on 570 eV, a Γ-centred 3×3 mesh, a dipole correction, and Gaussian smearing of 0.02 eV, extrapolated to zero. Slabs and gases were relaxed in r²SCAN+rVV10. RPBE, rev-vdW-DF2 and HSE06 are single points on the r²SCAN+rVV10 structures and lattice, and of those only rev-vdW-DF2 has dispersion. The cell keeps the untreated lattice, so a modified layer can be strained. Energies have no zero-point, thermal or spin–orbit terms, and none is a barrier. Each slab's energy had a search for lower electronic states, spin-polarised ones included (a lighter one in HSE06). Each gas is the lowest of a few shapes, in each functional's own lowest spin, which needn't be the measured ground state.", "starting_surface": "Ga₃₀As₃₀, over 135.3 Å². The slab was cut from the bulk crystal, with 5 atomic layers and a bare, relaxed back. The lowest 2 are held.", "search": "Basin hopping with short anneals, on the learned potentials PET-MAD-XS and PET-MAD-S (1.6), which have no spin, tried 15,153 structures, with the added atoms on the surface, in its bonds and beneath it. From the lowest, 200 more were tried on another learned potential. The lowest structures on like materials were also tried here, first on a learned potential. The surface's own atoms could move, but none was added or lost. A structure didn't count if a molecule had come off, if two like added atoms had bonded, if one lay among the held atoms, or if it stood over 6 Å above the starting top. DFT calculated 20 of them and relaxed 6, with PET-MAD-S choosing the optimiser's steps. The lowest in this cell needn't be the real surface's form, nor one that it can reach.", "known_errors": "This kind's check against measurements passed for structures, and missed for energies and levels. In r²SCAN+rVV10, 25 bond lengths of adatoms on metals, Si and Ge were off by a mean 1.3% (0.03 Å), and the commonest site was right in all 30 layers, though for I on Ni(100) the lowest structure was a rebuilt one, and not the measured overlayer. It overbound H, O, Cl and I on metals by a mean 12% of the bond to the free atom (0.41 eV in 14 cases, against a mark of 8%), and by 28% in the four with a halogen. On those 14, rev-vdW-DF2 erred by 12% and RPBE by 5%. They take the lowest calculated coverage, which can be below the measured one. In r²SCAN+rVV10, eight changes of a work function, ionisation energy or electron affinity were off by a mean 38% (0.51 eV, against a mark of 25%), and 11 of 12 measured signs were right. The largest error was 87% (2.6 eV), for O on diamond, where the search found a rebuilt layer that the real surface needn't have. No binding energy was checked on a semiconductor. Against nine measured enthalpies of reactions among main-group gases, the bare electronic energies were off by a mean 2% (0.16 eV) in r²SCAN+rVV10, 8% in RPBE, 5% in rev-vdW-DF2 and 2% in HSE06. Against four of tungsten's fluorides, which also lack spin–orbit coupling, r²SCAN+rVV10 overbound by a mean 7% (0.9 eV). Removal energies haven't been checked against measurements, and aren't etch rates. They can jump by several eV between coverages, with how well the hole heals. Of about 1,600 whose remaining atoms another calculation also reached, a fifth were over 10% lower with the rest in its lowest known form. RPBE's removal energies can be far below the others'. In one test each on Si, TiN and HfO₂, relaxing the slabs in RPBE at its own volume raised them by 1, 5 and 19% (up to 0.65 eV), which closed under a fifth of that difference. A second search, twice as hard and from another seed, ended over 0.05 eV a cell above or below the first in 3 of 78 plain overlayers, and in 33 of 76 rebuilt layers. Those 33 differed by a median 3% of the mean reaction energy (0.04 eV), and four by over 10%. On the same structures and one k-point, VASP differed from our DFT code by a mean 0.7% in both 173 reaction energies (0.01 eV) and 100 removal energies (0.03 eV). Lower structures can still have been missed. A rebuilt layer's shift of levels depends on the structure that its search ended in, which all the methods share. In 76 such layers a second search moved it by a mean 22% (0.24 eV) in r²SCAN+rVV10, and by up to 2 eV, with a change of sign. It moved 78 plain overlayers' shifts by a mean 4%, and seven of those by 0.05 to 0.5 eV.", "lowest_structure_in_r²SCAN+rVV10": "Back bonds broken in the cell: 12. Added atoms that lie beneath a neighbour: 8. Atoms other than H, N, O, S and halogens that lie over 1.2 Å from the starting places that they best match: 2 As (up to 3.8 Å; 2 lifted by over 1.5 Å, and at most 2.0). New bonds among the surface's own atoms: 1 As–As.", "reaction_energies_eV (negative is downhill)": [{"reaction": "1/2 O₂(g) → O(surface)", "mean_from_the_starting_surface": {"r²SCAN+rVV10": -2.59, "RPBE": -2.11, "rev-vdW-DF2": -2.48, "HSE06": -2.39}, "methods_on_its_sign": "they agree", "mean_from_6_to_12_in_the_cell": {"r²SCAN+rVV10": -2.57, "RPBE": -2.07, "rev-vdW-DF2": -2.46, "HSE06": -2.37}}, {"reaction": "O(g) → O(surface)", "mean_from_the_starting_surface": {"r²SCAN+rVV10": -5.42, "RPBE": -5.0, "rev-vdW-DF2": -5.56, "HSE06": -5.1}, "methods_on_its_sign": "they agree"}, {"reaction": "H₂O(g) → O(surface) + H₂(g)", "mean_from_the_starting_surface": {"r²SCAN+rVV10": -0.1, "RPBE": 0.25, "rev-vdW-DF2": -0.06, "HSE06": 0.23}, "methods_on_its_sign": "they disagree, though the two with dispersion agree"}], "taking_off_an_atom": {"about": "The energy to take one atom of the surface into the gas, alone or with ligands from within 5 Å. PET-MAD-S ranked up to 12 unlike atoms that have enough within that reach, mostly with only their own and the nearest others, and DFT relaxed what the easiest of those left behind. That had no further search, so each value is an upper bound on its reaction's energy in this cell. A lone atom was taken from a modified site. Bonds and moves are net changes, since a like atom can drop into the hole. Only these products were tried.", "from_this_surface": [{"leaves_as": "Ga(g)", "its_unpaired_electrons_in_r²SCAN+rVV10": 1, "energy_eV": {"r²SCAN+rVV10": 5.55, "RPBE": 4.2, "rev-vdW-DF2": 4.65, "HSE06": 5.45}, "methods_on_the_sign": "they agree", "bonds_cut": {"As–Ga": 2, "Ga–O": 1}, "net_bonds_gained_by_the_rest": {"As–As": 1}, "atoms_tried": 6, "largest_move_of_the_rest_Å": 1.3, "doubts": ["Some of these results are doubtful; see the notes after them."], "notes_on_the_results": {"doubts": ["It has little or no gap in r²SCAN+rVV10, and the mesh was chosen for a slab with one."]}}, {"leaves_as": "GaO(g)", "its_unpaired_electrons_in_r²SCAN+rVV10": 1, "energy_eV": {"r²SCAN+rVV10": 6.1, "RPBE": 4.75, "rev-vdW-DF2": 5.38, "HSE06": 5.93}, "methods_on_the_sign": "they agree", "bonds_cut": {"As–Ga": 2, "Ga–O": 1, "As–O": 1}, "net_bonds_gained_by_the_rest": {"As–As": 1}, "its_ligands": "It had 1 of its 1 ligand already.", "atoms_tried": 6, "largest_move_of_the_rest_Å": 1.76}, {"leaves_as": "AsO(g)", "its_unpaired_electrons_in_r²SCAN+rVV10": 1, "energy_eV": {"r²SCAN+rVV10": 4.55, "RPBE": 3.43, "rev-vdW-DF2": 4.22, "HSE06": 4.23}, "methods_on_the_sign": "they agree", "bonds_cut": {"As–As": 1, "As–O": 1, "Ga–O": 1}, "net_bonds_gained_by_the_rest": {"Ga–O": 1}, "its_ligands": "It had 1 of its 1 ligand already.", "atoms_tried": 6, "largest_move_of_the_rest_Å": 1.21}], "from_the_starting_surface": [{"leaves_as": "Ga(g)", "its_unpaired_electrons_in_r²SCAN+rVV10": 1, "energy_eV": {"r²SCAN+rVV10": 5.01, "RPBE": 3.89, "rev-vdW-DF2": 4.36, "HSE06": 4.7}, "methods_on_the_sign": "they agree", "bonds_cut": {"As–Ga": 3}, "net_bonds_gained_by_the_rest": {"As–As": 1}, "atoms_tried": 2, "largest_move_of_the_rest_Å": 1.27}]}, "the_modified_layer": {"about": "All in r²SCAN+rVV10, as means over each group. For the surface's own atoms, two numbers are the values before and after the modification. Bonds are judged by distance. A back bond joins two of the starting surface's atoms, other than H and terminal groups, and counts as broken once it's 25% longer or another atom has gone into it. ICOHP (more negative for a stronger covalent bond, and not a bond energy) and the bond order ICOBI come from our DFT code's own, still provisional projection, and compare only between bonds of the same elements. Bader's charges are left out where their basins are in doubt. Löwdin's depend on the projection, and show only trends.", "added_atoms": [{"atoms": "5 O, bonded to 1 As and 1 Ga, with at least one of those over 0.6 Å above it", "height_over_those_Å": 0.16, "Bader_charge_e": -1.26, "Löwdin_charge_e": -0.73, "O–Ga": {"length_Å": 1.827, "range_Å": [1.81, 1.87], "ICOHP_eV": -6.56, "ICOBI": 0.7}, "O–As": {"length_Å": 1.737, "ICOHP_eV": -7.94, "ICOBI": 0.92}}, {"atoms": "2 O, bonded to 3 Ga", "height_over_those_Å": 0.1, "Bader_charge_e": -1.3, "Löwdin_charge_e": -0.71, "O–Ga": {"length_Å": 1.923, "range_Å": [1.9, 1.95], "ICOHP_eV": -5.12, "ICOBI": 0.58}}, {"atoms": "2 O, bonded to 1 As and 1 Ga", "height_over_those_Å": 0.6, "Bader_charge_e": -1.23, "Löwdin_charge_e": -0.72, "O–Ga": {"length_Å": 1.847, "ICOHP_eV": -6.29, "ICOBI": 0.69}, "O–As": {"length_Å": 1.747, "ICOHP_eV": -7.81, "ICOBI": 0.93}}, {"atoms": "2 O, bonded to 1 As and 2 Ga, with at least one of those over 0.6 Å above it", "height_over_those_Å": -0.13, "Bader_charge_e": -1.28, "Löwdin_charge_e": -0.69, "O–Ga": {"length_Å": 1.951, "range_Å": [1.89, 2.01], "ICOHP_eV": -4.76, "ICOBI": 0.53}, "O–As": {"length_Å": 1.854, "ICOHP_eV": -5.65, "ICOBI": 0.68}}, {"atoms": "1 O, bonded to 2 As, with at least one of those over 0.6 Å above it", "height_over_those_Å": -0.66, "Bader_charge_e": -1.24, "Löwdin_charge_e": -0.72, "O–As": {"length_Å": 1.803, "range_Å": [1.75, 1.85], "ICOHP_eV": -6.71, "ICOBI": 0.76}}], "lowest_and_highest_added_atom_over_the_starting_top_Å": [-0.95, 1.41], "mean_distance_to_the_nearest_like_added_atom_Å": {"O": 2.62}, "the_surface's_atoms": [{"atoms": "1 lifted As, bonded to 2 O of the added atoms", "rise_Å": 1.55, "Bader_charge_e": [-0.63, 1.52], "change_of_Löwdin_charge_e": 1.23, "back_bonds_an_atom": {"before": 3.0, "kept": 0.0, "broken": 3.0, "new": {"As": 1.0}}}, {"atoms": "2 As, bonded to 3 O of the added atoms", "rise_Å": 0.69, "Bader_charge_e": [-0.63, 1.78], "change_of_Löwdin_charge_e": 1.42, "back_bonds_an_atom": {"before": 3.0, "kept": 0.0, "broken": 3.0}}, {"atoms": "1 lifted As, bonded to 3 O of the added atoms", "rise_Å": 2.02, "Bader_charge_e": [-0.63, 1.82], "change_of_Löwdin_charge_e": 1.41, "back_bonds_an_atom": {"before": 3.0, "kept": 0.0, "broken": 3.0}}, {"atoms": "5 Ga, bonded to 1 O of the added atoms", "rise_Å": -0.09, "Bader_charge_e": [0.72, 1.05], "change_of_Löwdin_charge_e": 0.29, "back_bonds_an_atom": {"before": 3.8, "kept": 2.8, "broken": 1.0}, "kept_back_bonds": {"to": "As", "length_Å": [2.454, 2.452], "ICOHP_eV": [-4.97, -5.1], "ICOBI": [0.804, 0.82]}}, {"atoms": "3 Ga, bonded to 2 O of the added atoms", "rise_Å": 0.19, "Bader_charge_e": [0.68, 1.32], "change_of_Löwdin_charge_e": 0.37, "back_bonds_an_atom": {"before": 3.0, "kept": 2.0, "broken": 1.0}, "kept_back_bonds": {"to": "As", "length_Å": [2.415, 2.453], "ICOHP_eV": [-5.4, -5.07], "ICOBI": [0.914, 0.798]}}, {"atoms": "2 Ga, bonded to 3 O of the added atoms", "rise_Å": 0.28, "Bader_charge_e": [0.68, 1.68], "change_of_Löwdin_charge_e": 0.63, "back_bonds_an_atom": {"before": 3.0, "kept": 1.0, "broken": 2.0}, "kept_back_bonds": {"to": "As", "length_Å": [2.413, 2.467], "ICOHP_eV": [-5.25, -4.84], "ICOBI": [0.842, 0.727]}}], "broken_back_bonds_in_the_cell": 12}, "levels_eV": {"about": "The edges are the highest filled and lowest empty levels on the mesh, from the vacuum over the top face. The whole slab's are often states of its untreated back, so the upper half's take only levels with a third or more of their weight above about the starting slab's middle, and can jump by 1 eV or more as a level crosses that share. They are a thin slab's, which may be surface states, and aren't the bulk's ionisation energy or electron affinity.", "edges": {"r²SCAN+rVV10": {"before": {"whole_slab": [-5.17, -4.08], "upper_half": [-5.17, -4.08]}, "after": {"whole_slab": [-5.35, -4.04], "upper_half": [-5.72, -3.93]}}, "HSE06": {"before": {"whole_slab": [-5.33, -3.91], "upper_half": [-5.33, -3.91]}, "after": {"whole_slab": [-5.53, -3.86], "upper_half": [-5.92, -3.71]}}}, "rise_of_the_vacuum_level_over_the_held_atoms'_potential": {"r²SCAN+rVV10": 0.12, "RPBE": 0.14, "rev-vdW-DF2": 0.12, "HSE06": 0.14}}, "other_structures": {"others_that_r²SCAN+rVV10_relaxed_to_within_0.01_to_0.2_eV_a_cell": 1}, "structure": {"about": "Relaxed in r²SCAN+rVV10, in Cartesian Å, and without its 36 deepest atoms.", "cell": [[11.98, 0.0, 0.0], [0.0, 11.295, 0.0], [0.0, 0.0, 28.0]], "added": ["O 8.90 5.55 11.87", "O 11.58 5.28 11.76", "O 0.95 10.41 11.52", "O 3.62 10.32 11.30", "O 5.31 5.84 11.25", "O 9.87 3.28 11.15", "O 11.69 1.58 10.45", "O 7.50 7.31 10.16", "O 5.05 7.68 9.61", "O 10.29 6.90 9.57", "O 2.31 1.19 9.56", "O 9.26 1.39 9.51"], "others": ["As 10.17 4.54 12.48", "As 2.31 9.46 12.01", "As 10.11 1.54 11.15", "As 6.06 7.43 11.15", "As 5.85 1.64 10.49", "As 1.93 7.32 10.28", "Ga 8.70 5.96 10.12", "Ga 11.88 5.95 10.10", "Ga 0.78 0.17 10.02", "Ga 3.98 6.04 9.97", "Ga 3.96 0.21 9.89", "Ga 7.62 0.40 9.54", "As 0.01 4.11 8.39", "Ga 6.01 2.92 8.38", "As 8.04 4.35 8.35", "Ga 2.04 2.67 8.34", "Ga 10.12 8.33 8.32", "As 3.96 4.25 8.30", "As 0.04 9.92 8.26", "As 8.00 9.72 8.26", "Ga 9.89 2.79 8.22", "Ga 2.02 8.50 8.15", "Ga 5.85 8.51 8.11", "As 3.95 9.98 8.01"]}, "beyond_DFT": {"method": "The RPA is exact exchange and the random-phase approximation's correlation on PBEsol's orbitals, in our DFT code, as single points without spin on the r²SCAN+rVV10 structures, and rSE adds renormalised single excitations. The slabs have one shifted k-point, or 2×2 where that needed a large correction, and 10 Å or more of vacuum, and the response a cutoff of 200 eV, with our DFT code's own corrections for the mesh and that cutoff. A 2×2 mesh moved three such energies by at most 2%, and six with large corrections by 1 to 22% (about 0.02 eV at most). 400 eV moved three on Si(100) by about 1%. These values haven't been checked against measurements.", "k_mesh": "1×1", "reaction": "H₂O(g) → O(surface) + H₂(g)", "mean_from_the_starting_surface_eV": {"RPA": -0.07, "RPA+rSE": -0.41}}, "run_times": ["r²SCAN+rVV10 relaxation of the starting surface in our DFT code, with other functionals' single points (60 atoms): 781 s on 16 vCPUs (AMD EPYC).", "r²SCAN+rVV10 relaxations of a gas in our DFT code, with other functionals' single points, 7 runs (1 to 3 atoms): 29 to 1,024 s each on 8 vCPUs (AMD EPYC, Intel Xeon).", "relaxations with the treatment undone, on the learned potential PET-MAD-S (1.6): 18 s on 16 vCPUs (AMD EPYC).", "r²SCAN+rVV10 relaxations of the surfaces that products leave behind, in our DFT code, with other functionals' single points, 2 runs (59 to 70 atoms): 2,454 to 20,026 s each on 16 vCPUs (AMD EPYC, Intel Xeon).", "HSE06 single points in our DFT code, from r²SCAN+rVV10's states (60 atoms): 89 s on one H200.", "basin hopping on the learned potentials PET-MAD-XS and PET-MAD-S (1.6), 2 runs (72 atoms): 1,386 to 3,143 s each on 16 vCPUs (AMD EPYC, Intel Xeon).", "random changes to structures, with no calculation: 4 s on 4 vCPUs (Intel Xeon).", "relaxations with a learned potential, and not DFT, 2 runs (72 atoms): 1 to 9 s each on one shared H100.", "r²SCAN+rVV10 relaxations of a coverage's candidates in our DFT code, with other functionals' single points (72 atoms): 5,891 s on 16 vCPUs (AMD EPYC 9755).", "HSE06 single points in our DFT code, from r²SCAN+rVV10's states (71 atoms): 196 s on one H100.", "the RPA on PBEsol's orbitals, in our DFT code, 4 runs (2 to 72 atoms): 11 to 65 s each on one H100."]}